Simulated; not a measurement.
{"fragment": "SiHCl3", "formula": "SiHCl3", "covered_by": "Si*, 18 in the cell, or 15.6 a nm²", "face": "NiSi₂(111)", "about": "Part of a network of reactions for the thermal atomic layer deposition of NiSi2 on itself. The slab was cut from the crystal at rev-vdW-DF2's lattice (a = 5.437 Å), and is 10.9 Å thick, with its lowest 50% of atoms held and Si outermost. In rev-vdW-DF2 it had the lowest surface energy of 18 endings of 9 low-index faces that aren't polar, each in its smallest cell, at chemical potentials midway between those of the film's equilibria with its two neighbouring solids. In rev-vdW-DF2's tests of this slab with Cl, CO and an adatom, a finer k-mesh than the energies' moved an energy of adsorption by up to 0.02 eV (2.5%), a wider cell (where the site was the same) by 0.009 eV (1.1%), and more held layers by 0.01 eV (1.2%), where the percentages are of those energies' mean size.", "method": "Plane-wave PAW DFT in our DFT code. rev-vdW-DF2 made the structures and vibrations, from starts that learned potentials proposed, and r²SCAN+rVV10, optB88-vdW and RPBE are single points on those structures. optB88-vdW is close kin to rev-vdW-DF2, so their agreement shows little. RPBE has no dispersion, so it binds large fragments too weakly, to the slab and to each other. A star marks what is adsorbed. Energies are electronic, with no zero-point energy unless they say so. PET-MAD ran with D3 dispersion. The slab is Ni36Si72, with its lowest 54 atoms held, in a cell of 1.15 nm² by 32.5 Å, with a dipole correction. Its k-mesh is 2×2 shifted for structures and 3×3 shifted for energies, which are extrapolated from a Gaussian smearing of 0.2 eV. Each energy had a search for lower electronic states. rev-vdW-DF2's also tested for a magnet, and the other methods have spin only where it found one. In a bond or a structure the slab's atoms are marked (s) and the layer's (l), and z is from the slab's highest atom under the layer alone. Atoms count as bonded within 1.22 times the sum of their covalent radii plus 0.1 Å, and hollows of different stacking aren't told apart. Wavenumbers are with the slab held still, so by the reduced mass the stretch of a bond to one of its atoms is too low, by up to about half where that atom is much the lighter. The layer is held still too, so the stretch of a heavy atom's bond to one of its light atoms can be several times too low. The layer serves as the surface. Its atoms stay near their places in the lowest arrangement found in which all touch the slab, and none of the slab's moves by over about 1.8 Å. Each energy is taken against that layer alone. Whatever the equation names is added to the whole layer. Whether such a layer would form, or last at a process's temperature, isn't tested here.", "the_layer_alone_in_rev-vdW-DF2": {"copies_by_their_bonds": {"Si to 1 Ni and 3 Si": 9, "Si to 1 Si": 9}, "contacts_of_bonding_length_between_copies": {"Si–Si": 27}}, "known_errors": ["Against 9 binding energies of H, O and small molecules on Ru, Rh and Ir, derived from measurements, the mean absolute error was 0.33 eV (29% of the mean size) in rev-vdW-DF2, 0.49 (43%) in r²SCAN+rVV10, 0.33 (29%) in optB88-vdW and 0.29 (25%) in RPBE. In rev-vdW-DF2, all of them were too strong. RPBE's error is mostly that of NH₃ and two alkanes, which it binds too weakly or not at all. In rev-vdW-DF2, 7 differences between them of over 0.2 eV (0.61 on average) were 25% off, and 100% had the right sign. So rev-vdW-DF2 missed our pass mark (0.2 eV and 25%, with differences under 50% off and 85% right in sign). Trends between faces are barely tested. No measured case had a halogen, a precursor or a large ligand, or was on Mo or a compound.", "That check is of clean faces. Among spectators only two values were checked, water's binding among O on Ru and CO's barrier to burning among O on Rh (with 0.44 of a layer, against the measured 0.5), and the mean absolute error was 0.18 eV (20% of the mean size) in rev-vdW-DF2, 0.33 (37%) in r²SCAN+rVV10, 0.18 (21%) in optB88-vdW and 0.27 (30%) in RPBE. These are too few for a pass.", "A lower arrangement may exist. A fragment that is no step's reactant has seldom had such a start.", "Of 161 random states and tops on covered faces, a search twice as long from another seed found one lower by over 0.1 eV for 29 (18%), by 1.12 eV at most, and only a higher one for 25. It found one for 1 of the 2 that had none.", "In 14 random cases with no spin in the narrower cells, VASP's r²SCAN+rVV10 gave the saddles' heights over their two ends within 0.008 eV of this program's on average (1.0% of their mean size), and 0.04 eV at worst."], "search": "The learned potential PET-MAD relaxed 112 starts, and then 64 changes to the lowest. The starts brought the free molecule down onto the layer, so a lower form may lie behind a barrier. Another learned potential relaxed the lowest again, with more starts. DFT relaxed 5 of the proposed structures.", "reaction": "SiHCl3(g) → SiHCl3*", "its_energy_eV": {"covered": {"rev-vdW-DF2": -0.34, "r²SCAN+rVV10": -0.36, "optB88-vdW": -0.45, "RPBE": 0.24, "range": "0.69 eV, 199% of their mean size (0.11 eV without RPBE)", "signs": "differ, but only by RPBE's"}, "clean": {"rev-vdW-DF2": -0.39, "r²SCAN+rVV10": -0.41, "optB88-vdW": -0.5, "RPBE": 0.23}}, "rise_from_the_clean_face_eV": {"rev-vdW-DF2": 0.05, "r²SCAN+rVV10": 0.05, "optB88-vdW": 0.05, "RPBE": 0.01, "range": "0.04 eV, of values near zero (0.00 eV without RPBE)", "signs": "too near zero to tell"}, "in_rev-vdW-DF2": {"bonded": "no bond to the slab", "bonded_on_the_clean_face": "no bond to the slab", "bonds_to_the_slab_Å": "none, and the nearest contact is 3.84 Å", "own_bonds_Å": {"Cl1–Si2": 2.05, "Si2–H3": 1.48, "Si2–Cl4": 2.05, "Si2–Cl5": 2.05}, "bader_charge_e": -0.05, "bader_charges_e": {"Cl1": -0.74, "Si2": 2.8, "H3": -0.61, "Cl4": -0.74, "Cl5": -0.74}, "work_function_eV": {"the_layer_alone": 4.77, "with_it": 4.41}, "wavenumbers_cm-1": "12 14 16 37 41 41 162 163 232 465 561 562 764 766 2234", "structure_Å": "Cl1 0.00 0.00 5.87; Si2 0.02 1.93 6.54; H3 0.01 1.94 8.01; Cl4 -1.63 2.92 5.85; Cl5 1.72 2.87 5.87"}, "run_times": ["a search for a fragment's layers with the learned potential PET-MAD (129 atoms): 3,088 s on 16 vCPUs (AMD EPYC).", "anneals by molecular dynamics, and relaxations with a learned potential, and not DFT (126 atoms): 99 s on one shared H100.", "relaxations with a learned potential, and not DFT, 2 runs (126 to 131 atoms): 1 to 17 s each on one shared H100.", "rev-vdW-DF2 relaxation of a slab in our DFT code, 6 runs (126 to 131 atoms): 89 to 264 s each on 16 vCPUs (AMD EPYC).", "rev-vdW-DF2 single point on a slab in our DFT code, with a search for lower electronic states, 4 runs (126 to 131 atoms): 61 to 525 s each on 16 vCPUs (AMD EPYC, Intel Xeon).", "a search for a fragment's poses with the learned potential PET-MAD (131 atoms): 987 s on 16 vCPUs (Intel Xeon).", "r²SCAN+rVV10 single point on a slab in our DFT code, with a search for lower electronic states, 2 runs (126 to 131 atoms): 257 to 334 s each on 16 vCPUs (AMD EPYC, Intel Xeon).", "optB88-vdW single point on a slab in our DFT code, with a search for lower electronic states, 2 runs (126 to 131 atoms): 107 to 178 s each on 16 vCPUs (Intel Xeon).", "RPBE single point on a slab in our DFT code, with a search for lower electronic states, 2 runs (126 to 131 atoms): 45 to 54 s each on 16 vCPUs (AMD EPYC).", "rev-vdW-DF2 force constants of an adsorbate by finite differences in our DFT code (131 atoms): 1,374 s on 16 vCPUs (Intel Xeon)."]}